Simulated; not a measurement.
{"formula": "Ca2H3Cl", "space_group": "P-3m1", "property": "band gap", "method": {"name": "HSE06, without phonons or spin–orbit coupling, but for the values that name the coupling", "program": "dft", "known_error": "In our tests on 150 semiconductors to which it gave 1 to 4 eV, HSE06 missed the measured gap by 0.3 eV on average, and was up to about 1 eV too narrow in ionic ones."}, "values": {"band_gap_eV": 2.56, "gap_type": "indirect", "valence_top_at": "A", "conduction_bottom_at": "L", "least_direct_gap_eV": 2.71, "least_direct_gap_at": "A", "band_gap_with_spin_orbit_eV": 2.56}, "structure": {"cell": {"a": 3.84, "c": 6.563}, "sites": [["Ca", "2d", "1/3", "2/3", 0.1948], ["H", "1a", 0, 0, 0], ["H", "2d", "1/3", "2/3", 0.8444], ["Cl", "1b", 0, 0, 0.5]], "relaxed_in": "r²SCAN", "starting_structure": "a calculated one, made by putting other elements into a structure from the Materials Project or the Crystallography Open Database and relaxing it with the learned potential PET-OMat"}, "ground_state": {"method": "r²SCAN", "program": "dft", "energy_above_hull_meV_per_atom": 19, "band_gap_eV": 2.05, "magnetic_order": "none"}, "notes_on_the_results": {"notes": ["Spin–orbit coupling doesn't change the gap in r²SCAN on this structure, and so is taken not to change HSE06's."]}, "run_times": {"this_property": ["HSE06 single point (6 atoms, 144 k-points): 4 s on 16 vCPUs (AMD EPYC).", "r²SCAN+SOC single point with band energies (6 atoms, 144 k-points, with a search for the band edges over many further k-points): 4 s on 16 vCPUs (Intel Xeon).", "Together these used 2.1 vCPU-minutes.", "Of these, the runs added for a study of the band edges with spin–orbit coupling (methods run: r²SCAN+SOC) used 64 vCPU-seconds.", "A calculation may also rest on runs that weren't added for it."]}}